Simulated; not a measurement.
{"formula": "CrPd5Ag2", "space_group": "I4/mmm", "property": "magnetocrystalline anisotropy and orbital moments", "method": {"name": "r²SCAN with spin–orbit coupling, in the projected form, by second variation, summed by tetrahedra", "program": "dft", "known_error": "On 20 ferromagnetic metals in our tests, given their measured structures and orders, it had the measured easy direction for 16 and the anisotropy constant within a factor of two for 10, but another order can reverse its sign. r²SCAN has no unique form for spins that can tilt. On 60 random magnets with small cells, in the DFT code but with smearing, older PAW data and coarser k-meshes, the spin–orbit part in its multicollinear form, which we trust less, differed from the projected form's by a median of 21%, and had the other sign for 6. In the projected form, second variation came within 10% of self-consistent runs for 56 of the 58 of those that had both."}, "notes": ["In the calculated order, spins are opposed in all of the Cr–Cr pairs at 3.94 Å and in none at 5.57 Å. The real crystal's pattern can be another.", "The anisotropy is for 0 K, and includes the dipolar energy. We haven't tested the orbital moments against measurements.", "An element's sites are numbered as they come in the structure.", "The remaining notes are on the crystal's structure and ground state.", "r²SCAN puts the magnetic metals Cr, Fe and Co too low in energy beside many of their compounds, so one that has been made can seem unstable, most of all where that element is among its competing phases.", "r²SCAN can give a metal moments that are too large, or that the real one lacks, and can choose the wrong order."], "structure": {"cell": {"a": 3.942, "c": 15.829}, "sites": [["Cr", "2a", 0, 0, 0], ["Pd", "2b", 0, 0, 0.5], ["Pd", "8g", 0, 0.5, 0.1198], ["Ag", "4e", 0, 0, 0.2503]], "relaxed_in": "r²SCAN", "starting_structure": "a calculated one from the Alexandria database"}, "values": {"anisotropy_constant_MJ_per_m3": -1.04, "anisotropy_energy_meV_per_magnetic_atom": -0.79, "easy_plane_at_right_angles_to": "c", "direction_is_clear_of_the_k_point_error": true, "orbital_moments_μB": {"spins along c": {"Cr": 0.008, "Pd1": 0.002}, "spins along [1 −1 0]": {"Cr": 0.015, "Pd1": -0.014}}}, "ground_state": {"method": "r²SCAN", "program": "dft", "energy_above_hull_meV_per_atom": 11, "magnetic_order": "antiferromagnetic"}, "notes_on_the_results": {"notes": ["Spin–orbit coupling is added to the collinear state by second variation. In r²SCAN the spin moments within atomic spheres are Cr ±3.34, Pd1 ±0.03 μB.", "The spins lie in the plane at right angles to c. Along c they cost 0.79 meV per magnetic atom more, so K = −1.04 MJ/m³, to within about 0.13 from the k-points and how they are summed. The order has less symmetry than the crystal, and this is for the domain whose spins are reversed by the shortest step along [1 −1 1] and kept by that along [111].", "In meV per magnetic atom, the energy along [1 −1 0] less that along c is made of −0.62 from spin–orbit coupling in second variation with smearing, −0.20 from removing the smearing and +0.02 from the dipolar fields between the atoms (without a sample's shape). Half the change in each element's spin–orbit energy is Cr +0.04, Pd −0.63, Ag −0.02. That splits what two elements cause together equally between them, and would add up to the first part if second order were exact.", "Orbital moments are means over a site's atoms, projected on orthogonalised (Löwdin) atomic orbitals, in second variation, and positive where parallel to the atom's spin.", "The dipolar part is summed over the spin density of the run without spin–orbit coupling. It leaves out each atom's field on itself, taking an atom to be all the points that lie nearest to it.", "In its projected form, r²SCAN sees the spin density only along the direction that is being tested, so a tilt of the spins away from that direction has no exchange field.", "The finest k-mesh has 8,100 points. The directions' energies are summed on it by tetrahedra, which have no smearing but converge more slowly with the k-mesh. The density, the spin and orbital moments and the elements' shares have a Gaussian smearing of 0.1 eV. The PAW data and the cutoff, of 528 eV, are the defaults of the DFT code."]}, "run_times": {"this_property": ["r²SCAN single point (16 atoms, 300 k-points, spin-polarised): 18 s on 16 vCPUs (Intel Xeon).", "NumPy and SciPy, dipolar sum over the spin density: 3 s on 16 vCPUs (Intel Xeon).", "r²SCAN single point with force-theorem magnetic anisotropy, continued from the converged state, 2 runs (16 atoms, 300 k-points, spin-polarised): 3.6 min (2,400-point k-mesh for the non-self-consistent bands) and 8.8 min (8,100-point k-mesh for the non-self-consistent bands) on 16 vCPUs (Intel Xeon).", "Together these used 3.4 vCPU-hours."]}}